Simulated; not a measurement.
{"formula": "Sc3MnRu4", "space_group": "P4/mmm", "property": "plasma frequency and Fermi velocity", "method": {"name": "r²SCAN", "program": "The DFT code and BoltzTraP2 26.3.1", "known_error": "In our tests on 28 metals, its plasma frequencies missed the measured ones by 13% in the median and were mostly too high, most of all in the magnets Fe and FeSn, at 1.7 and 2.6 times the measured."}, "notes": ["BoltzTraP2 interpolated the bands from 992 irreducible k-points. The sums over the Fermi surface are at 300 K, without spin–orbit coupling, averaged over magnetic domains. The plasma frequency is Drude's, unscreened. All electrons are taken to have one mean free path λ, which isn't calculated. Correlations that make electrons heavier are left out.", "These are the figures of the magnetic order that is given, and can change much with that order.", "The remaining notes are on the crystal's structure and ground state.", "r²SCAN can give a metal moments that are too large, or that the real one lacks, and can choose the wrong order."], "values": {"plasma_frequency_eV": 5.17, "rms_fermi_velocity_1e5_m_per_s": 5.3, "resistivity_times_mean_free_path_1e-16_ohm_m2": 10.9, "lowest_plasma_frequency_eV": 3.98, "highest_plasma_frequency_eV": 5.67, "resistivity_times_mean_free_path_along_best_axis_1e-16_ohm_m2": 9.24, "resistivity_times_mean_free_path_along_worst_axis_1e-16_ohm_m2": 16.8}, "structure": {"cell": {"a": 3.15, "c": 12.536}, "sites": [["Sc", "1a", 0, 0, 0], ["Sc", "2g", 0, 0, 0.2545], ["Mn", "1b", 0, 0, 0.5], ["Ru", "2h", 0.5, 0.5, 0.1291], ["Ru", "2h", 0.5, 0.5, 0.3889]], "relaxed_in": "r²SCAN", "starting_structure": "a calculated one from the Alexandria database"}, "ground_state": {"method": "r²SCAN", "program": "dft", "energy_above_hull_meV_per_atom": 28, "magnetic_order": "antiferromagnetic"}, "notes_on_the_results": {"notes": ["The plasma frequency is 5.67 eV in the ab plane and 3.98 along c, with a root mean square of 5.17. On their own k-mesh, these sums have 0.56 states per eV and atom at the Fermi level.", "The resistivity times λ is 9.24 × 10⁻¹⁶ Ω m² in the ab plane and 16.8 along c, with a harmonic mean of 10.9."]}, "run_times": {"this_property": ["r²SCAN single point with band energies, 9 runs (16 atoms, 392 k-points, spin-polarised): from 38 s (bands at 64 k-points) to 98 s (bands at 320 k-points) on 16 vCPUs (AMD EPYC), summing to 12 min.", "BoltzTraP2, band interpolation and Boltzmann transport, 4 runs (16 atoms, 28 bands): from 12 s (64 irreducible k-points) to 27 s (992 irreducible k-points) on 4 vCPUs (AMD EPYC), summing to 70 s.", "Together these used 3.2 vCPU-hours."]}}